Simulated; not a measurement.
{"formula": "La2Mg3SiP6", "space_group": "Pnma", "property": "band gap", "method": {"name": "HSE06, without phonons or spin–orbit coupling, but for the values that name the coupling", "program": "dft", "known_error": "In our tests on 27 semiconductors to which it gave under 1 eV, HSE06 missed the measured gap by 0.2 eV on average."}, "notes": ["HSE06's band edges were sought on its k-mesh, at points where the ground state's bands lie at or near their edges, and where its own levels pointed to a narrower gap. So a place that symmetry doesn't fix is usually taken from those bands, and is only rough.", "Coordinates of k are in the reciprocal axes of the conventional cell."], "structure": {"cell": {"a": 11.455, "b": 8.236, "c": 10.75}, "sites": [["La", "8d", 0.0526, 0.004, 0.1782], ["Mg", "4c", 0.1018, 0.25, 0.6066], ["Mg", "8d", 0.2474, 0.5069, 0.921], ["Si", "4c", 0.4037, 0.25, 0.088], ["P", "4c", 0.0884, 0.25, 0.9531], ["P", "4c", 0.0993, 0.25, 0.3696], ["P", "4c", 0.3765, 0.25, 0.8759], ["P", "4c", 0.4095, 0.25, 0.4665], ["P", "8d", 0.1803, 0.5255, 0.67]], "relaxed_in": "r²SCAN", "starting_structure": "a calculated one from the Open Quantum Materials Database"}, "values": {"band_gap_eV": 0.63, "gap_type": "indirect", "valence_top_at": "near k = (0.04, 0.12, 0.33)", "conduction_bottom_at": "near k = (0, 0, 0.4)", "least_direct_gap_eV": 0.67, "least_direct_gap_at": "near k = (0.22, 0, 0.33)", "band_gap_with_spin_orbit_eV": 0.63}, "ground_state": {"method": "r²SCAN", "program": "dft", "energy_above_hull_meV_per_atom": 0, "band_gap_eV": 0.42, "magnetic_order": "none"}, "notes_on_the_results": {"notes": ["At their nearest, the two edges' k-points lie 0.10 Å⁻¹ apart.", "Spin–orbit coupling doesn't change the gap in r²SCAN on this structure, and so is taken not to change HSE06's."]}, "run_times": {"this_property": ["HSE06 single point with band energies (48 atoms, 4 k-points, bands at 7 k-points): 92 s on 32 vCPUs (Intel Xeon).", "r²SCAN+SOC single point with band energies (48 atoms, 16 k-points, with a search for the band edges over many further k-points): 1.9 min on 16 vCPUs (Intel Xeon).", "Together these used 80 vCPU-minutes.", "Of these, the runs added for a study of the band edges with spin–orbit coupling (methods run: r²SCAN+SOC) used 31 vCPU-minutes.", "A calculation may also rest on runs that weren't added for it."]}}